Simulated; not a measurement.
{"formula": "NiI2", "space_group": "R-3m", "property": "surface energy and band edges", "of": {"face": "(1 0 -1 10)", "termination": "half a plane of I, with half a plane of Ni at 0.77 Å, half a plane of I at 1.53 Å, half a plane of I at 1.72 Å, half a plane of Ni at 2.49 Å, half a plane of I at 3.25 Å and I at 3.44 Å beneath it as cut"}, "method": {"name": "r²SCAN+U+rVV10 (U = 2.4 eV on Ni) on a slab", "program": "dft"}, "notes": ["The cut isn't flat, but goes round some atoms.", "The cut breaks 3.8 Ni–I (2.76 Å) bonds per nm², for the two new faces together.", "With a U, the d or f electrons at a face may have several states, and no other was sought.", "The slab is bare and stoichiometric. A learned potential (PET-OMat) chose its cut and starting positions, from which r²SCAN+U+rVV10 relaxed it.", "The values leave out spin–orbit coupling.", "The remaining notes are on the crystal's structure and ground state.", "In our tests on five chlorides and bromides, the gap in r²SCAN with a U was up to 1.5 eV too narrow.", "With spin–orbit coupling a gap in r²SCAN+U+rVV10 is usually too narrow, so it needn't be nearer the real one than the gap without.", "r²SCAN+U+rVV10 can choose the wrong magnetic order, or give one to a crystal that really has none."], "caution": "Some of these results are doubtful; see the notes after them.", "structure": {"cell": {"a": 3.948, "c": 19.913}, "sites": [["Ni", "3a", 0, 0, 0], ["I", "6c", 0, 0, 0.2555]], "relaxed_in": "r²SCAN+U+rVV10 (U = 2.4 eV on Ni)", "starting_structure": "a calculated one from the Materials Project", "slab": {"atoms": 42, "thickness_A": 12.0, "surface_cell": {"a": 3.95, "b": 26.38, "gamma": 90.0}}}, "values": {"surface_energy_J_per_m2": null, "ionisation_energy_eV": null, "electron_affinity_eV": null}, "ground_state": {"method": "r²SCAN+U+rVV10", "program": "dft", "energy_above_hull_meV_per_atom": 0, "magnetic_order": "antiferromagnetic"}, "notes_on_the_results": {"notes": ["More than 3.5 Å below the face, neighbouring atoms move 0.5 Å against each other as the slab relaxes, so it may no longer be a piece of this crystal. So its figures are unreliable, and none is given as a value."], "on_the_method": {"known_error": "None applies, since it gives no value."}}, "run_times": {"this_property": ["The learned potential PET-OMat, first guess at the structure, which DFT may not use (6 atoms): 10 s on 4 vCPUs (AMD EPYC).", "The learned potential PET-OMat, screening and relaxations of candidate slabs, 3 runs (at most 96 atoms): from 55 s (1 face) to 1.7 min (12 faces) on 16 vCPUs, summing to 3.9 min.", "r²SCAN+U+rVV10 relaxation in a fixed cell (6 atoms, 25 k-points, spin-polarised, cell with vacuum, 2 steps): 18 s on 4 vCPUs (AMD EPYC).", "r²SCAN+U+rVV10 relaxation in a fixed cell, 6 runs (spin-polarised, cell with vacuum): from 12 s (12 atoms, 25 k-points, 2 steps) to 3.1 min (42 atoms, 5 k-points, 5 steps) on 16 vCPUs (AMD EPYC), summing to 7.7 min.", "r²SCAN+U+rVV10 single point, 7 runs (spin-polarised): from 11 s (6 atoms, 72 k-points) to 42 s (24 atoms, 4 k-points, cell with vacuum) on 4 vCPUs (AMD EPYC), summing to 2.3 min.", "r²SCAN+U+rVV10 single point, 6 runs (spin-polarised, cell with vacuum): from 27 s (24 atoms, 12 k-points) to 93 s (42 atoms, 6 k-points) on 16 vCPUs (AMD EPYC), summing to 5.6 min.", "r²SCAN+U+rVV10 single point with band energies, 3 runs (spin-polarised, cell with vacuum): from 13 s (12 atoms, 36 k-points, bands at 16 k-points) to 3.7 min (60 atoms, 6 k-points, bands at 15 k-points) on 16 vCPUs (AMD EPYC), summing to 5.7 min.", "r²SCAN+U+rVV10 single point with band energies (6 atoms, 49 k-points, bands at 1 k-point, spin-polarised): 10 s on 4 vCPUs (AMD EPYC).", "HSE06 single point with band energies (6 atoms, 49 k-points, bands at 5 k-points, spin-polarised): 25 s on 16 vCPUs (AMD EPYC).", "HSE06 single point, 3 runs (spin-polarised, cell with vacuum): from 33 s (6 atoms, 16 k-points) to 12 min (42 atoms, 4 k-points) on 16 vCPUs (AMD EPYC), summing to 15 min.", "Together these used 10 vCPU-hours.", "These runs were for 4 cuts of its faces together."]}}